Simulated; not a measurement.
{"material": "amorphous Ge₁₈As₅Te₄₀S₃₇", "nominal_atomic_percent": {"As": 5.0, "Ge": 18.0, "S": 37.0, "Te": 40.0}, "how_its_cells_were_made": "A learned potential (a NEP) cooled 6 melts of about 100 atoms (starting temperature 1200 K) at 0.7 K/ps, under 0.3 GPa, and another, PET-MAD, annealed them. VASP, in r²SCAN+rVV10 without spin, then relaxed each glass's atoms and volume at 0 K. The melts were cooled under a load, which was chosen to bring six trial glasses near their measured densities. So fast a quench leaves more disorder than a real glass has, and the composition may really crystallise or unmix.", "caution": "Some of these results are doubtful; see the notes after them.", "cell": "Number 4 of 6. One cell's values scatter about the glass's.", "atoms_in_the_cell": {"As": 6, "Ge": 18, "S": 37, "Te": 40}, "structure": {"method": "A learned potential's quench, last relaxed in r²SCAN+rVV10 by our DFT code.", "cubic_cell_side_angstrom": 14.634, "positions_angstrom": {"As": [[4.83, 13.39, 7.16], [5.89, 12.49, 11.32], [12.38, 2.56, 12.6], [7.1, 8.22, 11.47], [5.68, 6.62, 14.02], [11.96, 7.63, 5.57]], "Ge": [[8.21, 0.35, 13.42], [5.28, 3.95, 1.48], [7.78, 9.86, 4.7], [10.3, 8.93, 6.95], [9.49, 0.94, 7.71], [5.42, 11.64, 4.26], [0.23, 4.45, 2.95], [8.27, 11.57, 13.86], [6.58, 13.69, 1.51], [3.83, 1.32, 9.17], [2.13, 2.62, 1.88], [9.09, 8.06, 14.28], [9.41, 7.25, 3.02], [6.1, 1.68, 6.8], [8.16, 2.24, 1.64], [9.79, 2.24, 10.99], [7.56, 4.58, 4.11], [14.3, 1.07, 3.76]], "S": [[3.76, 11.86, 5.76], [9.74, 2.86, 8.85], [5.53, 3.68, 3.68], [7.09, 3.64, 0.25], [9.14, 13.18, 12.56], [10.68, 3.99, 12.06], [7.5, 12.08, 4.99], [8.11, 8.64, 6.51], [4.73, 0.38, 5.59], [10.24, 6.68, 1.01], [3.95, 2.31, 0.7], [4.73, 12.74, 2.41], [7.74, 4.8, 6.27], [0.37, 3.6, 0.87], [13.53, 3.18, 4.2], [1.56, 0.6, 2.56], [7.76, 1.67, 11.69], [7.0, 0.76, 2.85], [2.99, 13.91, 8.5], [10.63, 6.12, 4.5], [11.39, 0.8, 11.52], [7.32, 6.54, 3.08], [6.12, 14.57, 14.13], [8.24, 12.25, 1.38], [9.5, 9.48, 3.28], [5.71, 9.43, 3.99], [6.04, 0.87, 8.88], [8.13, 1.24, 5.99], [8.78, 6.91, 12.39], [6.17, 11.09, 13.09], [4.35, 5.96, 1.13], [9.62, 1.22, 0.29], [8.92, 13.82, 8.98], [3.06, 2.89, 7.9], [2.34, 4.08, 3.56], [9.27, 3.4, 3.18], [14.2, 6.54, 3.24]], "Te": [[12.93, 10.97, 3.26], [6.83, 4.47, 10.68], [2.22, 9.47, 2.87], [10.92, 12.43, 9.19], [13.15, 8.6, 0.44], [8.65, 10.06, 10.34], [3.26, 13.02, 11.61], [2.5, 10.53, 10.17], [10.5, 10.21, 14.06], [2.24, 8.92, 7.68], [12.26, 0.33, 2.33], [14.47, 3.02, 10.94], [12.44, 5.87, 7.47], [13.11, 9.92, 10.01], [12.59, 6.41, 13.37], [0.57, 0.21, 13.79], [6.62, 6.78, 9.32], [3.78, 1.71, 11.76], [3.77, 7.95, 12.73], [0.11, 0.24, 11.04], [1.87, 6.12, 13.64], [0.66, 0.08, 5.95], [14.03, 11.74, 11.99], [0.02, 6.59, 11.61], [5.26, 10.56, 9.55], [5.37, 4.14, 6.97], [11.5, 0.43, 6.17], [10.37, 8.09, 9.41], [6.79, 8.71, 0.59], [13.31, 12.77, 1.13], [14.25, 10.09, 7.46], [0.36, 5.05, 6.89], [11.15, 11.45, 6.62], [13.59, 1.31, 7.76], [0.82, 11.44, 4.23], [0.51, 9.97, 13.88], [2.14, 6.29, 8.62], [2.73, 13.1, 14.33], [1.43, 7.42, 4.52], [4.21, 4.42, 11.67]]}}, "density": {"method": "The volume that VASP's r²SCAN+rVV10 gave after the learned potential's quench.", "known_error": "It was about 4% under the measured density in 32 chalcogenide glasses and films.", "g_per_cm3": 4.26}, "thermal_conductivity": {"method": "Calculated by the harmonic theory of Allen and Feldman, in r²SCAN+rVV10 without spin, by our plane-wave PAW DFT code. That relaxed the cell's atoms again at its volume, to 0.003 eV/Å, and found its force constants by perturbation theory, at 300 eV and Γ. They were interpolated to 4×4×4 wavevectors, with the long-ranged forces of the Born charges. A mode's diffusivity sums its couplings to the others by the heat flux, and we gave that sum's delta function a Gaussian's standard deviation of 0.45 meV, which is four spacings of the lower half of the modes. The modes have Bose–Einstein statistics, and the structure is frozen at every temperature. Anharmonicity, the long free paths of sound waves, any electrons' heat and a film's interfaces are left out.", "known_error": "It usually reads low, and it failed its check on changes. For about 35 chalcogenide glasses and films at room temperature, it gave a median of about 0.75 of the measured value, and 0.6 to 1.15 for eight in ten. Most bulk selenides read about 0.7, as did Ge₂Sb₂Te₅, the best-measured film, while one laboratory's films and two Te-rich glasses mostly read high. It followed the changes among bulk Ge–Ga–Se glasses, but among like tellurides it did worse than assuming none. Other temperatures are unchecked, and many such glasses soften or crystallise below 600 K.", "at_300_k_w_per_m_k": 0.133, "along_x_y_and_z_at_300_k_w_per_m_k": [0.112, 0.156, 0.132], "by_temperature_w_per_m_k": {"100 K": 0.119, "150 K": 0.127, "200 K": 0.13, "250 K": 0.132, "300 K": 0.133, "400 K": 0.135, "500 K": 0.135, "600 K": 0.136}}, "dielectric_response": {"method": "Perturbation theory in r²SCAN+rVV10 by our DFT code, on one shifted k-point, with the ions' part from the harmonic modes at Γ. One soft mode can dominate that part in a cell.", "known_error": "These weren't checked against measurements, and defect levels in a quenched cell's gap can inflate them. In 99 chalcogenide cells the electronic constant was a median 6% above that of a method in VASP, and the static one 9%. In this cell, the program warned that the k-points may be too few for this response.", "electronic_dielectric_constant": 9.23, "static_dielectric_constant": 14.9, "mean_born_charges_e": {"As": 1.52, "Ge": 2.76, "S": -1.64, "Te": 0.05}}, "notes_on_the_results": {"caution": ["Some or all of this glass's cells have partly unmixed, into domains about as wide as a cell. So the values can depend on the cell's size, and needn't be a uniform glass's. "]}, "run_times": ["r²SCAN+rVV10 relaxation, perturbation theory with a field and Allen–Feldman sums in our DFT code (101 atoms): 986 s on 16 vCPUs (AMD EPYC)."]}